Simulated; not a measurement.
{"formula": "Rb2Ge2Se5", "space_group": "C2/c", "property": "Bader charges", "method": {"name": "r²SCAN+rVV10, with Bader's analysis of the density", "program": "our DFT code", "known_error": "In our tests on over 100 crystals, our DFT code's and VASP's mean charges of an element differed by 0.01 e in the median, and by about 0.3 e at most, in perchlorates, where our DFT code's match a calculation with all the electrons."}, "notes": ["Sites are numbered by element in the order of the structure's list, and are given only where an element's atoms differ by 0.05 e or more.", "A Bader charge is not an oxidation state: in a salt it's usually smaller, and in an alloy it also counts how the atoms share the space.", "Our own script averages the atoms' charges, and gives any maximum of the density on a bond between two like atoms of a non-metal or metalloid to those atoms.", "The remaining notes are on the crystal's structure and ground state.", "The gap in r²SCAN+rVV10 is typically 20 to 30% too narrow, by our tests."], "caution": "The crystal's structure or ground state is in some doubt; see the notes after the results.", "values": {"mean_charges_e": {"Rb": 0.83, "Ge": 1.04, "Se": -0.75}, "charges_of_unlike_sites_e": {"Se1": -0.64, "Se2": -0.68, "Se3": -0.69, "Se4": -0.88, "Se5": -0.65, "Se6": -0.84}, "mean_basin_volumes_Å3": {"Rb": 29.3, "Ge": 15.5, "Se": 39.9}}, "structure": {"cell": {"a": 16.034, "b": 16.036, "c": 9.392, "beta": 106.86}, "sites": [["Rb", "8f", 0.1343, 0.0742, 0.1225], ["Rb", "8f", 0.1556, 0.3654, 0.3891], ["Ge", "8f", 0.0683, 0.2025, 0.6165], ["Ge", "8f", 0.1074, 0.3736, 0.9096], ["Se", "4e", 0, 0.5387, 0.25], ["Se", "4e", 0, 0.8888, 0.25], ["Se", "8f", 0.0417, 0.2843, 0.05], ["Se", "8f", 0.1223, 0.1228, 0.4656], ["Se", "8f", 0.1789, 0.2858, 0.7743], ["Se", "8f", 0.2113, 0.4489, 0.0735]], "relaxed_in": "r²SCAN+rVV10", "starting_structure": "a calculated one from the Materials Project"}, "ground_state": {"method": "r²SCAN+rVV10", "program": "our DFT code", "energy_above_hull_meV_per_atom": 0, "magnetic_order": "none"}, "notes_on_the_results": {"notes": ["The remaining notes are on the crystal's structure and ground state.", "Learned potentials relaxed some other structures of this formula and put them higher, and DFT didn't calculate them, so one may still be lower."]}, "run_times": {"this_property": ["Our DFT code, r²SCAN+rVV10 single point with Bader charges (36 atoms, 40 k-points): 63 s on 16 vCPUs (Intel Xeon)."]}}